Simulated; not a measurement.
{"formula": "MnPa6Cl15", "space_group": "Fmm2", "property": "Bader charges", "method": {"name": "r²SCAN+U+rVV10 (U = 1.7 eV on Mn), with Bader's analysis of the density", "program": "our DFT code", "known_error": "In our tests on over 100 crystals, our DFT code's and VASP's mean charges of an element differed by 0.01 e in the median, and by about 0.3 e at most, in perchlorates, where our DFT code's match a calculation with all the electrons."}, "notes": ["Sites are numbered by element in the order of the structure's list, and are given only where an element's atoms differ by 0.05 e or more.", "A Bader charge is not an oxidation state: in a salt it's usually smaller, and in an alloy it also counts how the atoms share the space.", "Our own script averages the atoms' charges, and gives any maximum of the density on a bond between two like atoms of a non-metal or metalloid to those atoms.", "The values leave out spin–orbit coupling.", "The remaining notes are on the crystal's structure and ground state.", "Few compounds of Pa have been made, so a missing competing phase is likelier than usual.", "A partly filled 5f shell has several states in r²SCAN, and a calculation can end in one that is up to 0.1 eV per atom above the lowest, with another gap and another ranking of the magnetic orders. An order of the 5f electrons can distort a crystal far more here than it really does: in our tests it strained a cubic one by 3.5%.", "r²SCAN puts the filled 5f levels of protactinium too high and the empty ones too low, so the real gap may be much wider than r²SCAN's, as it was by 1.5 to 2 eV in our tests of three dioxides.", "r²SCAN+U+rVV10 can choose the wrong magnetic order, or give one to a crystal that really has none."], "caution": "The crystal's structure or ground state is in some doubt; see the notes after the results.", "structure": {"cell": {"a": 10.257, "b": 15.837, "c": 15.821}, "sites": [["Mn", "4a", 0, 0, 0], ["Pa", "8c", 0, 0.1258, 0.1244], ["Pa", "8c", 0, 0.1256, 0.8731], ["Pa", "8d", 0.23, 0, 0.9982], ["Cl", "4a", 0, 0, 0.2447], ["Cl", "4a", 0, 0, 0.4973], ["Cl", "4a", 0, 0, 0.7526], ["Cl", "8c", 0, 0.2461, 0.9987], ["Cl", "8c", 0, 0.2495, 0.2491], ["Cl", "16e", 0.2366, 0.1228, 0.3754], ["Cl", "16e", 0.2369, 0.1232, 0.6215]], "relaxed_in": "r²SCAN+U+rVV10 (U = 1.7 eV on Mn)", "starting_structure": "a calculated one from the Alexandria database"}, "values": {"mean_charges_e": {"Mn": -1.59, "Pa": 1.96, "Cl": -0.68}, "charges_of_unlike_sites_e": {"Pa1": 2.07, "Pa2": 2.05, "Pa3": 1.75}, "mean_basin_volumes_Å3": {"Mn": 20.1, "Pa": 21.7, "Cl": 32.5}}, "ground_state": {"method": "r²SCAN+U+rVV10", "program": "our DFT code", "energy_above_hull_meV_per_atom": 146, "magnetic_order": "ferrimagnetic"}, "notes_on_the_results": {"notes": ["The remaining notes are on the crystal's structure and ground state.", "The crystal's structure is within 0.1 Å of space group I4/mmm.", "The crystal's relaxation began in space group Im-3m with 22 atoms in the primitive cell, and didn't keep that symmetry.", "The lowest calculated mixture of competing phases rests on the fitted energy of Mn, with which that metal's compounds are usually off by 0.1 eV for each of its atoms, and seldom by over 0.3. Alloys and other metal-rich compounds of Mn are left out in r²SCAN+U+rVV10, and one of them might lower the mixture.", "The ground state's moments on protactinium are the spins alone, without the orbital moments that spin–orbit coupling brings. The real moments on protactinium, and their order, may be quite different, or they may vanish.", "Against the structure on which the magnetic orders were first compared, the lowest one's relaxation strains the crystal by up to 5.3% and shifts atoms by up to 0.15 Å."]}, "run_times": {"this_property": ["Our DFT code, r²SCAN+U+rVV10 single point with Bader charges (22 atoms, 4×4×4 k-mesh, spin-polarised): 2.8 min on 16 vCPUs (AMD EPYC)."]}}